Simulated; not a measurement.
{"formula": "K3Cu2ZnF9", "space_group": "C2", "property": "relaxed structure and formation energy", "method": {"name": "r²SCAN+U (U = 3 eV on Cu)", "program": "dft", "known_error": "On oxides, oxysalts and halides of mono- and divalent Cu in our tests, each left out of the fit of its elements' energies, it missed measured formation enthalpies by 0.02 eV per atom on average. Its competing phases and elements may have used any of our builds. Put on one zero, their energies agreed within 0.13 meV per atom in nine of ten, but about one magnetic run in fifty ended in another state."}, "notes": ["A learned potential took the relaxation's first steps, and DFT finished it. No distortion of lower symmetry was looked for, except any that an order of spins or orbitals brings, so the crystal may be unstable against one.", "The hull is built from a list of measured and predicted phases of these elements, in the same method. Most of those were relaxed by a learned potential and then loosely by DFT, which in a few left the potential's cell as it was.", "The energies of the metals with a U, and of O₂, F₂ and Cl₂, each have a shift that is fitted to measured formation enthalpies.", "A label such as K1 counts that element's sites, in the structure's order.", "The formation energy is relative to bcc K, Cu's fitted energy, hcp Zn and F₂'s fitted energy.", "Our list of phases has no other structure of this formula, so none was compared.", "Its gap is called direct or indirect in the zone of the magnetic cell, which is twice as large as the crystal's primitive cell and folds its bands.", "In our tests on five chlorides and bromides, the gap in r²SCAN with a U was up to 1.5 eV too narrow. We have tested no fluoride, whose gap may be several eV too narrow.", "r²SCAN+U can choose the wrong magnetic order, or give one to a crystal that really has none.", "With a U, an order of the d orbitals can distort a crystal far more than it really does."], "caution": "Some of these results are doubtful; see the notes after them.", "structure": {"cell": {"a": 9.807, "b": 5.773, "c": 7.01, "beta": 91.09}, "sites": [["K", "2a", 0, 0, 0], ["K", "4c", 0.1676, 0.5141, 0.6665], ["Cu", "4c", 0.1644, 0.5038, 0.1676], ["Zn", "2b", 0, 0.0185, 0.5], ["F", "2a", 0, 0.485, 0], ["F", "4c", 0.0783, 0.7823, 0.3314], ["F", "4c", 0.0843, 0.2779, 0.3346], ["F", "4c", 0.1715, 0.0211, 0.6659], ["F", "4c", 0.2427, 0.7201, 0.9997]], "relaxed_in": "r²SCAN+U (U = 3 eV on Cu)", "before_relaxation": {"source": "a calculated one from the Alexandria database", "space_group": "P-3m1", "cell": {"a": 5.79, "c": 7.091}, "sites": [["K", "1a", 0, 0, 0], ["K", "2d", "1/3", "2/3", 0.3345], ["Cu", "2d", "1/3", "2/3", 0.8366], ["Zn", "1b", 0, 0, 0.5], ["F", "3e", 0.5, 0, 0], ["F", "6i", 0.1668, 0.8332, 0.6682]]}}, "values": {"formation_energy_eV_per_atom": -2.551, "energy_above_hull_meV_per_atom": 10, "band_gap_eV": 2.52, "gap_is_direct": true, "least_direct_gap_eV": 2.52, "density_g_per_cm3": 4.02, "volume_Å3_per_atom": 13.23, "magnetic_order": "antiferromagnetic", "kind_of_order_is_decided_in_this_method": true, "net_moment_μB_per_formula_unit": 0.0, "dimensions_of_bonding": 3, "is_polar": true, "nearest_neighbours_Å": {"Cu–F": 1.89, "Zn–F": 1.97, "K–F": 2.71}, "neighbours": {"K1 and K2": "12 F at 2.71 to 3.01 Å [KF₁₂ cuboctahedron]", "Cu": "6 F at 1.89 to 2.22 Å [CuF₆ octahedron, uneven bonds]", "Zn": "6 F (2 at 1.97, 2 at 2.03 and 2 at 2.08 Å) [ZnF₆ octahedron]", "F1": "2 Cu at 1.98 Å (174° apart) and 4 K (1 at 2.80, 2 at 2.89 and 1 at 2.97 Å)", "F2, F3 and F4": "1 Zn at 1.97 to 2.08 Å, 1 Cu at 1.93 to 2.16 Å (Zn–F–Cu 175 to 176°) and 4 K at 2.74 to 2.95 Å", "F5": "2 Cu at 1.89 and 2.22 Å (173° apart) and 4 K at 2.71 to 3.01 Å"}, "shortest_distances_of_other_pairs_Å": {"K–Cu": 3.46, "K–Zn": 3.48, "Cu–Cu": 3.95, "K–K": 3.98, "Cu–Zn": 4.0}, "lowest_mixture_of_other_formulas": [{"formula": "KCuF3", "space_group": "I4/mcm", "share_of_atoms": 0.667, "formation_energy_eV_per_atom": -2.417, "structure_is_from": "the Materials Project"}, {"formula": "KZnF3", "space_group": "Pm-3m", "share_of_atoms": 0.333, "formation_energy_eV_per_atom": -2.848, "structure_is_from": "the Materials Project"}], "energy_above_that_mixture_meV_per_atom": 10}, "notes_on_the_results": {"notes": ["The crystal's relaxation began in space group P-3m1 with 15 atoms in the primitive cell, and didn't keep that symmetry.", "Through its 6 F, Cu shares corners with 3 Cu (Cu–F–Cu 173 to 174°) and 3 Zn. Through its 6 F, Zn shares corners with 6 Cu. That count leaves out K.", "Occupations of the d shells' natural orbitals, out of 1 for each spin, with U = 3 eV on Cu: Cu, majority 1.00 × 3, 0.99 × 2 and minority 1.00 × 3, 0.99, 0.21.", "The electrons with a U may settle in several states, and this is the lowest that a search found in this cell. The orbitals with a U have less symmetry than the starting structure, and the atoms were free to follow."]}, "run_times": {"relaxation_and_ground_state": ["The learned potential PET-MAD, first guess at the structure, which DFT may not use (15 atoms): 12 s on 4 vCPUs (AMD EPYC).", "r²SCAN+U single point (15 atoms, 4×4×4 k-mesh, spin-polarised): 44 s on 4 vCPUs (Intel Xeon).", "r²SCAN+U search for the lowest filling of the orbitals, 3 runs (spin-polarised, light settings): from 67 s (30 atoms, 8 k-points) to 3.7 min (15 atoms, 18 k-points) on 4 vCPUs (Intel Xeon), summing to 6.5 min.", "r²SCAN+U single point, 18 runs: from 20 s (15 atoms, 36 k-points, light settings) to 72 s (30 atoms, 18 k-points, spin-polarised, light settings) on 4 vCPUs (Intel Xeon), summing to 15 min.", "r²SCAN+U single point, 5 runs (spin-polarised): from 21 s (30 atoms, 25 k-points, light settings) to 46 s (15 atoms, 192 k-points) on 16 vCPUs (Intel Xeon), summing to 2.4 min.", "r²SCAN+U relaxation, 3 runs (spin-polarised): from 28 s (15 atoms, 4×4×4 k-mesh, 7 steps) to 70 s (30 atoms, 96 k-points, 6 steps) on 16 vCPUs (Intel Xeon), summing to 2.2 min.", "r²SCAN+U single point with band energies, 2 runs (30 atoms, 96 k-points, spin-polarised): 67 s (bands at 17 k-points) and 96 s (bands at 73 k-points) on 16 vCPUs (Intel Xeon).", "Together these used 3.4 vCPU-hours."]}}